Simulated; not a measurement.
{"formula": "Li4InAsO6", "space_group": "C2", "property": "point defect", "of": {"defect": "Si on As's site"}, "method": {"name": "r²SCAN supercell at one k-point, searched from several starting structures in PBEsol, corrected for its size, and set against HSE06's band edges", "program": "VASP 6.6.1, with our DFT code for the band edges and the permittivity, and pydefect 0.10.1 for the correction", "known_error": "Twenty-four acceptors' levels were 0.26 eV from measured ones on average, and mostly too deep, and localised holes were up to 0.8 eV too deep; formation energies were 0.5 eV off for Schottky and Frenkel pairs, nearly all in halides, and a like calculation of neutral oxygen vacancies was 0.8 eV off."}, "notes": ["Charges from +1 to −1 were calculated, in a supercell of 96 atoms whose images lie 10.2 Å apart. There, at one mean-value k-point, away from Γ, VASP relaxed ten defect structures with PBEsol, and then, with r²SCAN, the best at each charge that the defect held. A relaxation stops, often at its first step in the second functional, once it is predicted to gain under 4 meV more in the first or 8 meV in the second, and that gain is counted. One that runs out of steps may have up to 50 meV left. The size correction (after Kumagai and Oba) uses a static permittivity of 12.1 to 18.3 by axis.", "The remaining notes are on the crystal's structure and ground state.", "The gap in r²SCAN is typically 20 to 30% too narrow, by our tests."], "caution": "Some of these results are doubtful; see the notes after them.", "values": {"host_band_gap_eV": 4.89, "stable_charges": [0, -1], "further_charges_may_be_stable": true, "transition_levels": [{"charges": "0/-1", "above_valence_band_eV": 1.63, "below_conduction_band_eV": 3.27, "kind": "hole localised at the defect"}], "formation_energy_with_fermi_level_at_valence_band_top_eV": {"0": 1.2, "-1": 2.82}, "formation_energy_with_fermi_level_in_mid_gap_eV": 0.37, "growth_for_these_energies": {"favours_the_defect": "most", "chemical_potentials_from_elements_at_0_K_eV": {"Si": -8.07, "As": -4.43}, "in_equilibrium_with": ["the phases into which the crystal would decompose, in its place", "O₂ gas at 1000 K and 1 bar", "solid Li₃AsO₄ from the Materials Project", "solid LiInO₂ from the Materials Project", "solid In₂O₃ from the Materials Project", "solid Li₄SiO₄ from the Materials Project"]}, "unpaired_electrons": {"0": 1, "-1": 0}, "capture_of_a_carrier": {"charge_before": 0, "captures": "electron", "zero_phonon_line_eV": 3.27, "relaxation_energy_eV": 1.42, "mean_phonon_energy_meV": 69, "huang_rhys_factor": 20.6, "classical_barrier_to_nonradiative_capture_eV": 0.6, "emission_peak_if_radiative_eV": 1.84, "emission_width_at_300_K_eV": 0.79}}, "structure": {"cell": {"a": 5.172, "b": 9.079, "c": 5.083, "beta": 109.05}, "sites": [["Li", "2a", 0, 0, 0], ["Li", "2a", 0, 0.2927, 0], ["Li", "2a", 0, 0.6666, 0], ["Li", "2b", 0, 0.819, 0.5], ["In", "2b", 0, 0.4836, 0.5], ["As", "2b", 0, 0.152, 0.5], ["O", "4c", 0.218, 0.0094, 0.729], ["O", "4c", 0.2222, 0.1524, 0.2791], ["O", "4c", 0.2166, 0.2977, 0.7289]], "relaxed_in": "r²SCAN", "starting_structure": "a calculated one from the Open Quantum Materials Database"}, "ground_state": {"method": "r²SCAN", "program": "our DFT code", "energy_above_hull_meV_per_atom": 89, "magnetic_order": "none"}, "notes_on_the_results": {"notes": ["Aligned by the mean electrostatic potential, HSE06's valence-band top lies 0.82 eV below r²SCAN's, and its conduction-band bottom 0.29 eV above r²SCAN's, whose gap is 3.78 eV with the supercell's settings. Unless it is said below, a deep level stays put while those edges move, so its depth changes by that edge's shift.", "At the level (0/−1) the hole is localised on a pair of O that were 2.62 Å apart. Its energy is taken from the orbital that it empties, in the distorted cell with that orbital filled, since r²SCAN would spread it out, and moves with the valence-band top from r²SCAN to HSE06. It isn't known whether the defect can turn positive, since no starting structure put a second hole into the first one's distortion.", "At a charge of −1, it has 6 O at 1.82 to 1.85 Å, where As had 6 O at 1.86 Å. At a charge of 0 the defect has the localised hole. It is shared by two O, which close from 2.62 to 2.30 Å and hold 44% of its orbital each.", "These energies put the crystal 89 meV per atom above its competing phases of other formulas, so it is taken as level with them, which narrows the chemical potentials' range or fixes them.", "At a charge of 0 the defect can capture an electron from the conduction-band bottom, which frees 3.27 eV. The atoms then move, by 1.7 amu^½ Å in mass-weighted distance, and give 1.42 eV to phonons, so the emission peaks at 1.84 eV. Of that relaxation, 0.46 eV is the correction for the cell's size, mostly for the ions' polarisation beyond it. The motion and its forces are only those within the cell. By the forces that set off that motion, the phonons' mean energy is 69 meV, and so the Huang–Rhys factor is 21. That makes the band 0.74 eV wide at half its height in the cold, and 0.79 eV at 300 K. The two states' parabolas cross 0.60 eV up, which is the classical barrier to capture without light. Any error in HSE06's gap passes into these energies. Stiff modes rule the phonons' mean energy, so the Huang–Rhys factor is a lower bound. The electron is taken from its band's edge, though by this method it first traps itself in this crystal, by 0.70 eV, which would lower the zero-phonon line by as much. In our tests in GaN, this method's emission peaks were 0.15 to 0.9 eV too low.", "At a charge of +1, r²SCAN's own state would be stable. It is left out, since this method can't put a further hole's energy on the same footing as the trapped first one's, so the defect may well turn positive.", "These further numbers aren't settled. A state at a charge of +1 isn't counted, since this method can't put a further, loosely held hole on the same footing as the trapped first one. If it is counted, then by r²SCAN's own states, at +1, 0 and −1, without the trapped one, (+1/0) lies 0.70 eV above the valence-band top.", "By this method a hole also traps itself in the perfect crystal, by 0.71 eV, so no more than the rest of its depth binds it to the defect.", "O₂ is taken as no richer than at 1000 K and 1 bar, and all else is at 0 K. With the Fermi level less than 2.07 eV below the conduction-band bottom its energy is below zero, so it would form until it had pushed the Fermi level back. No growth is in equilibrium with so unstable a crystal. Its own atoms' chemical potentials are on average 0.09 eV higher than those that are used, and one element's may be many times that, which would shift the formation energies, but not the levels.", "Only the nearest neighbours are listed, so longer bonds may be left out. HSE06 often makes so wide a gap too narrow, by a few tenths of an eV or, in the widest, by over 2 eV, so levels may lie further from one edge or both than is given, and one just inside the true gap may be missed. The edges' error also passes into the formation energies of charged states, and of those with a shallow or localised carrier."]}, "run_times": {"this_property": ["Our DFT code, r²SCAN single point (12 atoms, 100 k-points): 17 s on 4 vCPUs (Intel Xeon).", "Our DFT code, HSE06 single point with band energies (12 atoms, 48 k-points, bands at 1 k-point): 2.2 min on 16 vCPUs (Intel Xeon).", "Our DFT code, r²SCAN single point with band energies (12 atoms, 192 k-points, bands at 4 k-points): 28 s on 4 vCPUs (Intel Xeon).", "Our DFT code, r²SCAN DFPT Γ-point phonons, permittivity and Born charges with their ground state (12 atoms, 100 k-points, further k-points of its own for the field's response): 37 s on 16 vCPUs (Intel Xeon).", "pydefect, finite-size charge corrections, 17 runs: 2 to 3 s each on 4 vCPUs (AMD EPYC), summing to 37 s.", "Its runs, timed or not, include those on the perfect crystal, and any on an element, but not those behind its hull of competing phases."]}}